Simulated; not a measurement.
{"formula": "Cs2NaLuF6", "space_group": "Fm-3m", "property": "refractive index and optical absorption", "method": {"name": "r²SCAN by independent particles, moved to HSE06's gap, without excitons, local fields, phonons or spin–orbit coupling", "program": "dft", "known_error": "In our tests on 54 crystals with direct gaps over 1.2 eV, it missed the refractive index measured below the gap by 3% on average, while Abbe numbers were about a quarter too high, and absorption near the edge was often only half the measured."}, "notes": ["r²SCAN puts lutetium's filled 4f level too high, so it may form the valence top here or mix into it, where a real crystal's doesn't.", "The onsets rest on HSE06's gap, which is too narrow in such halides, and leave out excitons, which lower a real edge and so take back part of that error. In our tests on five, that gap lay from 1.5 eV under the measured edge of absorption to 0.3 above it.", "The remaining notes are on the crystal's structure and ground state.", "r²SCAN puts Lu's filled 4f levels above fluorine's 2p band, so a fluoride's gap can be too narrow in r²SCAN. In our tests two Lu fluorides' gaps lay 1.2 to 1.3 eV under those with Y in place of Lu, against 0.2 to 0.3 in HSE06.", "The gap of a halide in r²SCAN is typically 25 to 35% too narrow, by our tests."], "caution": "Some of these results are doubtful; see the notes after them.", "values": {"refractive_index_at_long_wavelengths": 1.49, "electronic_permittivity": 2.23, "refractive_index_at_589_nm": 1.5, "abbe_number": 100, "onset_of_direct_absorption_at_1_per_μm_eV": 9.16, "onset_above_band_gap_eV": 0.12, "onset_of_direct_absorption_at_10_per_μm_eV": 10.52, "direct_absorption_at_589_nm_per_μm": 0, "efficiency_of_an_ideal_solar_cell_0.5_μm_thick_by_direct_absorption_percent": 0.0}, "structure": {"cell": {"a": 8.966}, "sites": [["Cs", "8c", 0.25, 0.25, 0.25], ["Na", "4a", 0, 0, 0], ["Lu", "4b", 0.5, 0.5, 0.5], ["F", "24e", 0.2615, 0, 0]], "relaxed_in": "r²SCAN", "starting_structure": "a calculated one from the Alexandria database"}, "ground_state": {"method": "r²SCAN", "program": "dft", "energy_above_hull_meV_per_atom": 0, "magnetic_order": "none"}, "notes_on_the_results": {"notes": ["Every transition is moved up by 2.00 eV, which makes the least direct gap 9.03 eV, as in HSE06. That is also its band gap.", "The transition across r²SCAN's least direct gap, at Γ, is allowed: its Kane energy 2|p|²/m is 1.36 eV, as a mean over polarisations. That is summed over the 3 transitions within about 0.03 eV of the lowest.", "Up to 16 eV, the mean ε₂, smoothed by 0.1 eV, has peaks of 2.0 at 10.9 eV, 3.9 at 12.3 eV and 3.5 at 15.1 eV.", "Spin–orbit coupling, which is left out, narrows the least direct gap by 0.13 eV, and may move the onsets by as much."]}, "run_times": {"this_property": ["HSE06 single point with band energies (10 atoms, 3×3×3 k-mesh, bands at 3 k-points): 6 s on 16 vCPUs (AMD EPYC).", "r²SCAN single point with independent-particle optics (10 atoms, 5×5×5 k-mesh, 94 bands, k·p interpolation between the k-points): 33 s on 4 vCPUs (Intel Xeon).", "r²SCAN single point with independent-particle optics (10 atoms, 5×5×5 k-mesh, 1 k-point for the optics, 32 empty bands): 8 s on 4 vCPUs (Intel Xeon).", "Together these used 4.3 vCPU-minutes."]}}